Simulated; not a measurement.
{"formula": "Li3DySb2", "space_group": "P-3m1", "property": "point defect", "of": {"defect": "interstitial Li"}, "method": {"name": "HSE06 supercell at one k-point, with the atoms held where r²SCAN left them after a search in PBEsol, and corrected for its size", "program": "VASP 6.6.1, with our DFT code for the band gap and the permittivities, and pydefect 0.10.1 for the correction", "known_error": "This sort of defect wasn't checked systematically, but donors' levels deeper than 0.1 eV were 0.3 eV from measured ones on average, and anion vacancies' 0.5 eV; those tests had no host whose gap r²SCAN closes."}, "notes": ["A shallow level's depth isn't the hybrid's own, since the model takes its mass and permittivity from the study in r²SCAN.", "The remaining notes are on the crystal's structure and ground state.", "Dy is calculated as trivalent, with its 4f electrons held in the core, so their moment and levels are left out. Its PAW file is pslibrary's, regenerated with an added f projector that was set by agreement with VASP.", "The ground state's values with spin–orbit coupling are our DFT code's without it, plus the changes that VASP finds in r²SCAN, since our DFT code can't add it with our PAW files that hold 4f electrons in the core."], "caution": "Some of these results are doubtful; see the notes after them.", "structure": {"cell": {"a": 4.527, "c": 7.172}, "sites": [["Li", "1a", 0, 0, 0], ["Li", "2d", "1/3", "2/3", 0.1475], ["Dy", "1b", 0, 0, 0.5], ["Sb", "2d", "1/3", "2/3", 0.7479]], "relaxed_in": "r²SCAN", "starting_structure": "a calculated one from the Materials Project"}, "values": {"host_band_gap_eV": 0.12, "stable_charges": [1, 0], "transition_levels": [{"charges": "+1/0", "above_valence_band_eV": 0.12, "below_conduction_band_eV": 0.0, "kind": "shallow donor"}]}, "ground_state": {"method": "r²SCAN", "program": "our DFT code", "energy_above_hull_meV_per_atom": 0, "magnetic_order_without_4f_moments": "none"}, "notes_on_the_results": {"notes": ["Charges from +1 to −1 were calculated, in a supercell of 54 atoms whose images lie 10.6 Å apart. There, at one mean-value k-point, away from Γ, VASP relaxed six defect structures with PBEsol, and then, with r²SCAN, the best at each charge that the defect held. A relaxation stops, often at its first step in the second functional, once it is predicted to gain under 4 meV more in the first or 8 meV in the second, and that gain is counted. One that runs out of steps may have up to 50 meV left. The size correction (after Kumagai and Oba) uses a static permittivity of 24 to 28 by axis, from our DFT code's perturbation theory with r²SCAN. That functional gives this crystal next to no gap, so the permittivity is a rough one, from a coarse k-mesh that avoids the points of high symmetry.", "VASP then ran HSE06 on two of the defect's structures and on the perfect cell, with the atoms held. Those are the states that were stable in r²SCAN or might become so, and the hybrid hasn't tested any other charge. The valence-band top is the perfect cell's highest level, moved by r²SCAN's step from its k-point to the true top, and the gap of 0.1 eV is HSE06's by our DFT code. Spin–orbit coupling is left out, and may narrow that gap by up to a few tenths of an eV. The 4f electrons of Dy are held in the core, so any band edge, level or trapping that they would bring is left out.", "As the Fermi level rises through the gap, the defect's charge goes from +1 to 0. (+1/0) is shallow: no deeper state of its electron was found, and a hydrogen-like model with a calculated band mass of 0.32 free-electron masses binds it by under 0.01 eV. No negative state was found to be stable in the gap.", "Counting from the valence-band top, the study from r²SCAN's energies, in the same gap, has (+1/0) shallow, under 0.01 eV from the conduction-band bottom by a hydrogen-like model.", "At a charge of +1, it has 1 Li at 2.27 Å, 4 Sb at 2.60 to 2.75 Å and 3 Dy at 2.91 Å.", "In HSE06 some of the charge is in a band at a charge of 0, so that state is left out.", "These further numbers aren't settled. A state at a charge of 0 isn't counted, since some of the charge is in a band. If it is counted, then by HSE06's own states, at +1 and 0, (+1/0) lies 0.16 eV inside the conduction band. The energy of so spread an electron depends on the cell. At its one k-point, the perfect crystal's lowest empty level lies 0.40 eV above the conduction-band bottom, and the electron gains up to 0.11 eV by exchange with itself.", "Only its likeliest places were calculated, so a lower one may have been missed. With so narrow a gap in r²SCAN the bands are far from parabolic, so the band mass is rough, and so is a shallow level's depth. Only the nearest neighbours are listed, so longer bonds may be left out.", "In r²SCAN the crystal's bands meet or nearly do, so its step to the valence-band top is rough.", "The remaining notes are on the crystal's structure and ground state.", "The ground state's bands, in r²SCAN, touch or overlap only slightly, and that functional can close a real gap."]}, "run_times": {"this_property": ["Our DFT code, r²SCAN single point, 2 runs (6 atoms): 6 s (100 k-points) and 8 s (384 k-points) on 4 vCPUs (AMD EPYC).", "Our DFT code, HSE06 single point with band energies (6 atoms, 144 k-points, bands at 1 k-point): 38 s on 16 vCPUs (AMD EPYC).", "Our DFT code, r²SCAN single point with band energies (6 atoms, 196 k-points, bands at 4 k-points): 7 s on 4 vCPUs (AMD EPYC).", "Our DFT code, r²SCAN DFPT permittivity and Born charges with their ground state (6 atoms, 75 k-points): 1.8 min on 4 vCPUs (AMD EPYC).", "Our DFT code, r²SCAN DFPT Γ-point phonons with their ground state (6 atoms, 75 k-points): 4.2 min on 4 vCPUs (AMD EPYC).", "pydefect, finite-size charge corrections, 7 runs: 2 to 3 s each on 4 vCPUs (AMD EPYC), summing to 16 s.", "Its runs, timed or not, include those on the perfect crystal, and the semilocal search for the defect's structures."]}}